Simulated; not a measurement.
{"formula": "La2PtCuAs2O2", "space_group": "P-4m2", "property": "Bader charges", "method": {"name": "r²SCAN, with Bader's analysis of the density", "program": "our DFT code", "known_error": "In our tests on over 100 crystals, our DFT code's and VASP's mean charges of an element differed by 0.01 e in the median, and by about 0.3 e at most, in perchlorates, where our DFT code's match a calculation with all the electrons."}, "notes": ["A Bader charge is not an oxidation state: in a salt it's usually smaller, and in an alloy it also counts how the atoms share the space.", "Our own script averages the atoms' charges, and gives any maximum of the density on a bond between two like atoms of a non-metal or metalloid to those atoms.", "Electrons between the atoms, as in an electride, count as an atom's unless the density has a maximum there.", "The values leave out spin–orbit coupling.", "The remaining notes are on the crystal's structure and ground state.", "r²SCAN binds monovalent Cu in oxides too weakly against divalent Cu and the metal, by about 0.1 eV for each Cu atom in our test against measurement. So it makes Cu₂O unstable against CuO and Cu, though the real one is stable."], "structure": {"cell": {"a": 4.185, "c": 8.396}, "sites": [["La", "2g", 0, 0.5, 0.36], ["Pt", "1a", 0, 0, 0], ["Cu", "1b", 0.5, 0.5, 0], ["As", "2g", 0, 0.5, 0.8449], ["O", "1c", 0.5, 0.5, 0.5], ["O", "1d", 0, 0, 0.5]], "relaxed_in": "r²SCAN", "starting_structure": "a calculated one from the Open Quantum Materials Database"}, "values": {"mean_charges_e": {"La": 2.0, "Pt": -0.64, "Cu": 0.25, "As": -0.46, "O": -1.35}, "mean_basin_volumes_Å3": {"La": 19.6, "Pt": 22.0, "Cu": 13.3, "As": 22.7, "O": 13.6}}, "ground_state": {"method": "r²SCAN", "program": "our DFT code", "energy_above_hull_meV_per_atom": 25, "magnetic_order": "none"}, "run_times": {"this_property": ["Our DFT code, r²SCAN single point with Bader charges (8 atoms, 576 k-points): 30 s on 4 vCPUs (AMD EPYC)."]}}